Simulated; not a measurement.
{"formula": "Cu2MgO4", "space_group": "R3m", "property": "electric field gradients and quadrupole couplings", "method": {"name": "r²SCAN", "program": "dft", "known_error": "In our tests on 74 crystals, none a known magnet or with a U, 83 quadrupole couplings lay typically 10% from the measured ones, but small ones can be far off, and in four salts with nearly degenerate d orbitals Fe's Mössbauer splittings were mostly 1.6 to 3 times too large."}, "notes": ["The gradients are for atoms at rest. Vzz is the tensor's principal value of largest size. A coupling is the size of eQVzz/h, for the isotope's tabulated quadrupole moment Q (Stone, IAEA, INDC(NDS)-0833, 2021). A site's number counts its element's sites in the structure's order.", "The remaining notes are on the crystal's structure and ground state.", "Without a U, r²SCAN can turn an insulating oxide or halide with moments into a metal.", "r²SCAN can give a metal moments that are too large, or that the real one lacks, and can choose the wrong order."], "caution": "The crystal's structure or ground state is in some doubt; see the notes after the results.", "structure": {"cell": {"a": 5.854, "c": 14.271}, "sites": [["Cu", "3a", 0, 0, 0], ["Cu", "9b", 0.165, 0.835, 0.4535], ["Mg", "3a", 0, 0, 0.2377], ["Mg", "3a", 0, 0, 0.6191], ["O", "3a", 0, 0, 0.3781], ["O", "3a", 0, 0, 0.864], ["O", "9b", 0.1559, 0.8441, 0.7108], ["O", "9b", 0.181, 0.819, 0.1957]], "relaxed_in": "r²SCAN", "starting_structure": "a calculated one from the Materials Project"}, "values": {"sites": {"Cu1": {"Vzz_1e21_V_per_m2": 8.74, "asymmetry": 0.41, "Vzz_axis": "at 46° to its shortest bond (to O)", "isotope": "63Cu", "quadrupole_coupling_size_MHz": 46.5, "highest_NQR_line_MHz": 23.9}, "Cu2": {"Vzz_1e21_V_per_m2": 3.12, "asymmetry": 0.69, "Vzz_axis": "towards a neighbouring O", "isotope": "63Cu", "quadrupole_coupling_size_MHz": 16.6, "highest_NQR_line_MHz": 8.93}, "Mg1": {"Vzz_1e21_V_per_m2": 0.78, "asymmetry": 0.6, "isotope": "25Mg", "quadrupole_coupling_size_MHz": 3.76, "highest_NQR_line_MHz": 1.06}, "Mg2": {"Vzz_1e21_V_per_m2": -0.75, "asymmetry": 0.07, "isotope": "25Mg", "quadrupole_coupling_size_MHz": 3.59, "highest_NQR_line_MHz": 1.08}, "O1": {"Vzz_1e21_V_per_m2": -1.78, "asymmetry": 0.02, "isotope": "17O", "quadrupole_coupling_size_MHz": 1.1, "highest_NQR_line_MHz": 0.331}, "O2": {"Vzz_1e21_V_per_m2": 4.38, "asymmetry": 0.48, "isotope": "17O", "quadrupole_coupling_size_MHz": 2.71, "highest_NQR_line_MHz": 0.781}, "O3": {"Vzz_1e21_V_per_m2": -10.7, "asymmetry": 0.44, "isotope": "17O", "quadrupole_coupling_size_MHz": 6.62, "highest_NQR_line_MHz": 1.92}, "O4": {"Vzz_1e21_V_per_m2": -9.5, "asymmetry": 0.29, "isotope": "17O", "quadrupole_coupling_size_MHz": 5.88, "highest_NQR_line_MHz": 1.74}}}, "ground_state": {"method": "r²SCAN", "program": "dft", "energy_above_hull_meV_per_atom": 74, "magnetic_order": "antiferromagnetic"}, "notes_on_the_results": {"notes": ["By Löwdin's projections, Cu1's d orbitals hold 9.20 electrons, and dxy + dx²−y² − (dxz + dyz)/2 − dz² is +0.25, with z along the axis of Vzz; Cu2's d orbitals hold 9.02 electrons, and dxy + dx²−y² − (dxz + dyz)/2 − dz² is +0.01, with z along the axis of Vzz. These counts move charge from anions to cations, so they compare only between sites with like neighbours, and to about 0.03 electron. A positive imbalance makes Vzz more positive, but uneven p orbitals, which aren't counted, often outweigh it.", "At Mg1, Mg2, O1, O2, O3 and O4, a coarser mesh of k-points may change the gradient by up to a quarter, or by 0.04 × 10²¹ V/m² where it is small.", "The gradients are those of the magnetic state, whose order, uneven filling of the orbitals or slight distortion can give a site a gradient or an asymmetry that the structure's symmetry forbids. Where it makes a site's atoms differ, the largest is given. Vzz runs from +1.44 to +3.12 at Cu2 and from −10.7 to −9.9 at O3. An NQR line leaves out the hyperfine field of that order, which would split it.", "The remaining notes are on the crystal's structure and ground state.", "Another structure of this formula, one from the Materials Project in space group I4_1/a, lies 62 meV per atom below the crystal.", "In its magnetic order, a distortion strains the crystal by up to 1.5% and shifts atoms by up to 0.05 Å, which is averaged out in the structure that is given."]}, "run_times": {"this_property": ["r²SCAN single point with electric field gradients, 2 runs (28 atoms, spin-polarised): 2.4 min (200 k-points) and 4.5 min (360 k-points) on 16 vCPUs (AMD EPYC).", "r²SCAN single point (28 atoms, 392 k-points, spin-polarised): 5.0 min on 16 vCPUs (AMD EPYC).", "Together these used 3.2 vCPU-hours."]}}